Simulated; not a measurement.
{"formula": "BaAgAuSiTe4", "space_group": "C2", "property": "spontaneous polarisation and its reversal", "method": {"name": "r²SCAN+rVV10, with a search for a non-polar structure from which the Berry phase could be followed, at 0 K", "program": "The DFT code, with our own scripts for that search", "known_error": "The error of these figures isn't known, since our tests against measurement counted no such run."}, "notes": ["References were sought only in the crystal's primitive cell. An antipolar order that needs a larger cell wasn't tried, and could lie far lower, even below the crystal.", "The search can miss a real ferroelectric, as in our tests it did NaNO₂, which reverses by turning its groups.", "The values leave out spin–orbit coupling.", "The remaining notes are on the crystal's structure and ground state.", "r²SCAN+rVV10 puts Cu's and Ag's filled d levels too high, so such a compound's gap is typically 0.6 to 1.1 eV too narrow, and can close."], "caution": "Some of these results are doubtful; see the notes after them.", "structure": {"cell": {"a": 10.66, "b": 8.776, "c": 7.334, "beta": 131.82}, "sites": [["Ag", "2a", 0, 0, 0], ["Ba", "2b", 0, 0.6621, 0.5], ["Au", "2a", 0, 0.3273, 0], ["Si", "2b", 0, 0.1592, 0.5], ["Te", "4c", 0.1858, 0.3233, 0.8836], ["Te", "4c", 0.1899, -0.0048, 0.494]], "relaxed_in": "r²SCAN+rVV10", "starting_structure": "a calculated one from the Open Quantum Materials Database"}, "values": {"spontaneous_polarisation_μC_per_cm2": null, "switching_barrier_upper_bound_meV_per_atom": null, "polar_well_depth_upper_bound_meV_per_atom": null, "ideal_switching_field_upper_bound_MV_per_cm": null}, "ground_state": {"method": "r²SCAN+rVV10", "program": "dft", "energy_above_hull_meV_per_atom": 33, "magnetic_order": "none"}, "notes_on_the_results": {"notes": ["This run failed a check, so its figures are only in these notes, as calculated, and aren't given as values. The non-polar structure that was found is so distant that, without a firm path to it, it says little of the polar well.", "No polarisation or barrier is given. The reference is a non-polar structure halfway to the reversed crystal, but it has no gap, or one under 0.15 eV, in r²SCAN+rVV10 (whose gaps are usually too narrow). Each atom is taken straight to a nearby place of its kind in the reversed copy, so routes on which a group turns far, and most on which layers slide, aren't tried.", "Relaxed with its symmetry held, the reference has space group I-4, and came out 41.9 meV per atom above the crystal.", "With its own axes and origin, it has a = 7.529 Å and c = 8.804 Å, with Ag at 2a (0, 0, 0), Ba at 2c (0, 0.5, 0.25), Au at 2b (0, 0, 0.5), Si at 2d (0, 0.5, 0.75) and Te at 8g (0.1918, 0.3015, 0.5898).", "The search found only far references, which take a large shear, or a shift of over 1.2 Å for some atom or 0.56 Å as a root mean square. A real crystal may well not switch by so long a route."]}, "run_times": {"this_property": ["r²SCAN+rVV10 relaxation (8 atoms, 72 k-points, 5 steps): 19 s on 4 vCPUs (AMD EPYC).", "r²SCAN+rVV10 relaxation (8 atoms, 192 k-points, 4 steps): 14 s on 16 vCPUs (AMD EPYC).", "r²SCAN+rVV10 single point (8 atoms, 7×7×7 k-mesh): 18 s on 4 vCPUs (AMD EPYC).", "Together these used 6.2 vCPU-minutes."]}}